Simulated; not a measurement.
{"formula": "GeSe", "space_group": "I4/m", "property": "relaxed structure and formation energy", "method": {"name": "r²SCAN+rVV10", "program": "dft", "known_error": "On crystals of molecules or chains in our tests, it missed measured formation enthalpies by 0.07 eV per atom and volumes by 3% on average. Its competing phases and elements may have used any of our builds. Put on one zero, their energies agreed within 0.13 meV per atom in nine of ten, but about one magnetic run in fifty ended in another state."}, "notes": ["A learned potential took the relaxation's first steps, and DFT finished it. No distortion of lower symmetry was looked for, except any that an order of spins or orbitals brings, so the crystal may be unstable against one.", "The hull is built from a list of measured and predicted phases of these elements, in the same method. Most of those were relaxed by a learned potential and then loosely by DFT, which in a few left the potential's cell as it was.", "The formation energy is relative to diamond Ge and trigonal Se.", "The gap in r²SCAN+rVV10 is typically 20 to 30% too narrow, by our tests."], "structure": {"cell": {"a": 11.08, "c": 3.642}, "sites": [["Ge", "8h", 0.1151, 0.2132, 0], ["Se", "8h", 0.1358, 0.6589, 0]], "relaxed_in": "r²SCAN+rVV10", "before_relaxation": {"source": "a calculated one from the Alexandria database", "space_group": "I4/m", "cell": {"a": 11.429, "c": 3.708}, "sites": [["Ge", "8h", 0.117, 0.2193, 0], ["Se", "8h", 0.1343, 0.6637, 0]]}}, "values": {"formation_energy_eV_per_atom": -0.107, "energy_above_hull_meV_per_atom": 135, "cohesive_energy_eV_per_atom": 3.49, "band_gap_eV": 1.17, "gap_is_direct": false, "least_direct_gap_eV": 1.33, "density_g_per_cm3": 4.5, "volume_Å3_per_atom": 27.95, "magnetic_order": "none", "dimensions_of_bonding": 1, "is_polar": false, "nearest_neighbours_Å": {"Ge–Se": 2.52}, "neighbours": {"Ge": "4 Se (2 at 2.52, 1 at 2.65 and 1 at 3.12 Å) [GeSe₄, all to one side, with angles of 83, 92, 93 and 172°]", "Se": "4 Ge (2 at 2.52, 1 at 2.65 and 1 at 3.12 Å)"}, "shortest_distances_of_other_pairs_Å": {"Ge–Ge": 3.59}, "lowest_mixture_of_other_formulas": [{"formula": "GeSe2", "space_group": "I-42d", "share_of_atoms": 0.75, "formation_energy_eV_per_atom": -0.301, "structure_is_from": "the Materials Project"}, {"formula": "Ge", "share_of_atoms": 0.25}], "energy_above_that_mixture_meV_per_atom": 119}, "measured": ["Measured on GeSe (Pnma): band gap 1.2 eV (optical).", "Measured on GeSe (Pnma): band gap 1.0 eV (single crystal, optical absorption).", "Measured on GeSe (orthorhombic, Pnma): band gap 1.16 eV.", "Measured on GeSe (Pnma): cohesive energy 642 kJ/mol, or 3.33 eV per atom (heats of formation).", "Measured on GeSe (Pnma): cohesive energy 642 kJ/mol (heats of formation).", "Measured on GeSe (orthorhombic, Pnma): density 5.6 g/cm³ (298 K).", "Measured on GeSe (orthorhombic, Pnma): density 5.529 g/cm³.", "Measured on GeSe (orthorhombic, Pnma): density 5.52 g/cm³.", "Measured on GeSe (Pnma): formation enthalpy -50.3 kJ/mol (298.15 K, fluorine combustion calorimetry).", "Measured on GeSe (Pnma): smallest direct gap 1.15 eV (single crystal, room-temperature absorption).", "Measured on GeSe (orthorhombic layered, Pnma): smallest direct gap 1.21 eV (300 K, photoreflectance).", "Measured on GeSe (Pnma): volume 22.91 Å³/atom (diffraction).", "Measured on GeSe (Pnma): volume 22.57 Å³/atom (diffraction)."], "notes_on_the_results": {"notes": ["Through its 4 Se, Ge shares edges with 2 Ge, and corners with 8 Ge (Ge–Se–Ge 82 to 133°).", "The strongest bonds, judged by their lengths, form chains, and the shortest contact between those is Ge–Se at 3.12 Å.", "The crystal lies 135 meV per atom above another structure of this formula, one from Alexandria in space group R-3m, whose strongest bonds, judged by their lengths, form layers. That structure has a formation energy of −0.242 eV per atom and 23.9 Å³ per atom, and is listed with 4 atoms in its primitive cell. On its own mesh of k-points, that structure's gap is 0.1 eV in r²SCAN+rVV10 (a full calculation, which looks between those k-points, may find it up to 1 eV narrower, or closed).", "Another structure of this formula, a measured one (COD 1528768) in space group Pnma, whose strongest bonds, judged by their lengths, form layers, lies 106 meV per atom below the crystal.", "No moments survive from a start with parallel spins.", "The band gap is indirect, from a point near k = (0.32, 0.19, 0.05) to the zone-boundary point k = (1, 0, 0). The least direct gap lies at the zone-boundary point k = (1, 0, 0). Here k is in the reciprocal axes of the conventional cell."]}, "run_times": {"relaxation_and_ground_state": ["The learned potential PET-MAD, first guess at the structure, which DFT may not use (8 atoms): 15 s on 4 vCPUs (AMD EPYC).", "r²SCAN+rVV10 single point (8 atoms, 48 k-points, spin-polarised): 13 s on 4 vCPUs (Intel Xeon).", "r²SCAN+rVV10 relaxation (8 atoms, 48 k-points, 9 steps): 21 s on 4 vCPUs (Intel Xeon).", "r²SCAN+rVV10 relaxation (8 atoms, 160 k-points, 7 steps): 7 s on 16 vCPUs (AMD EPYC).", "r²SCAN+rVV10 single point with band energies, 3 runs (8 atoms, 40 k-points): from 15 s (bands at 45 k-points) to 20 s (bands at 68 k-points) on 4 vCPUs (Intel Xeon), summing to 51 s.", "Together these used 8.5 vCPU-minutes."]}}